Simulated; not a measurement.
{"formula": "C6H8Li2O4", "space_group": "P-1", "property": "relaxed structure and formation energy", "method": {"name": "r²SCAN+rVV10", "program": "dft", "known_error": "On molecular and organic crystals with hydrogen in our tests, none with a Hubbard U, it put 14 formation energies 0.1 eV per atom below their measured enthalpies, and made volumes 5% too small, on average. Its competing phases and elements may have used any of our builds. Put on one zero, their energies agreed within 0.13 meV per atom in nine of ten, but about one magnetic run in fifty ended in another state."}, "notes": ["The hull is built from a list of measured and predicted phases of these elements, in the same method. Most of those were relaxed by a learned potential and then loosely by DFT, which in a few left the potential's cell as it was.", "The formation energy leaves out zero-point energy, which matters with so much hydrogen.", "An organic compound can lie far above the hull and still keep, since its bonds change only over high barriers.", "The groups are judged by their atoms' distances, and leave out bonds to metals.", "A label such as Li1 counts that element's sites, in the structure's order.", "The formation energy is relative to bcc Li, H₂ molecules, graphite and O₂ molecules.", "Our list of phases has no other structure of this formula, so none was compared.", "The gap in r²SCAN+rVV10 is typically 20 to 30% too narrow, by our tests."], "structure": {"cell": {"a": 6.157, "b": 9.837, "c": 12.011, "alpha": 102.95, "beta": 101.68, "gamma": 89.8}, "sites": [["Li", "2i", 0.0984, 0.392, 0.4421], ["Li", "2i", 0.1134, 0.1966, 0.5984], ["Li", "2i", 0.3837, 0.6436, 0.4007], ["Li", "2i", 0.3992, 0.9246, 0.5577], ["H", "2i", -0.006, 0.2917, 0.9017], ["H", "2i", 0.071, 0.9184, 0.8236], ["H", "2i", 0.0391, 0.6321, 0.8062], ["H", "2i", 0.1074, 0.1474, 0.9553], ["H", "2i", 0.1452, 0.5161, 0.8951], ["H", "2i", 0.197, 0.1357, 0.2592], ["H", "2i", 0.1914, 0.192, 0.8345], ["H", "2i", 0.2772, 0.9577, 0.0659], ["H", "2i", 0.2449, 0.6924, 0.9349], ["H", "2i", 0.2921, 0.5083, 0.1801], ["H", "2i", 0.2902, 0.7584, 0.7337], ["H", "2i", 0.391, 0.8114, 0.1165], ["H", "2i", 0.3642, 0.3999, 0.0552], ["H", "2i", 0.4701, 0.9812, 0.2014], ["H", "2i", 0.4408, 0.2388, 0.1808], ["H", "2i", 0.4707, 0.5747, 0.105], ["C", "2i", 0.0271, 0.9151, 0.6423], ["C", "2i", 0.0608, 0.0597, 0.2456], ["C", "2i", 0.0509, 0.1863, 0.8762], ["C", "2i", 0.1373, 0.9097, 0.2054], ["C", "2i", 0.1887, 0.6041, 0.8611], ["C", "2i", 0.2259, 0.8565, 0.3159], ["C", "2i", 0.2765, 0.4536, 0.6828], ["C", "2i", 0.3311, 0.9157, 0.1436], ["C", "2i", 0.3728, 0.5668, 0.7917], ["C", "2i", 0.426, 0.4824, 0.133], ["C", "2i", 0.4343, 0.6959, 0.7498], ["C", "2i", 0.4743, 0.338, 0.3611], ["O", "2i", 0.0259, 0.1988, 0.4311], ["O", "2i", 0.1268, 0.4876, 0.6065], ["O", "2i", 0.1478, 0.7429, 0.3266], ["O", "2i", 0.1522, 0.0088, 0.6278], ["O", "2i", 0.3485, 0.4396, 0.3764], ["O", "2i", 0.3523, 0.3331, 0.6714], ["O", "2i", 0.3708, 0.9328, 0.394], ["O", "2i", 0.4737, 0.7376, 0.5666]], "relaxed_in": "r²SCAN+rVV10", "before_relaxation": {"source": "a measured one from the Crystallography Open Database", "space_group": "P-1", "cell": {"a": 6.251, "b": 9.896, "c": 12.225, "alpha": 101.86, "beta": 102.73, "gamma": 90.01}, "sites": [["Li", "2i", 0.0962, 0.3951, 0.4427], ["Li", "2i", 0.1118, 0.1982, 0.5984], ["Li", "2i", 0.3779, 0.6424, 0.403], ["Li", "2i", 0.3995, 0.92, 0.5575], ["H", "2i", 0.0174, 0.2754, 0.8891], ["H", "2i", 0.0624, 0.9201, 0.8097], ["H", "2i", 0.0774, 0.6376, 0.8059], ["H", "2i", 0.1236, 0.1481, 0.9343], ["H", "2i", 0.1543, 0.5249, 0.8774], ["H", "2i", 0.1765, 0.1224, 0.262], ["H", "2i", 0.1827, 0.1889, 0.8268], ["H", "2i", 0.2508, 0.9479, 0.0763], ["H", "2i", 0.257, 0.6762, 0.9205], ["H", "2i", 0.3124, 0.5076, 0.1817], ["H", "2i", 0.3158, 0.7502, 0.7323], ["H", "2i", 0.361, 0.8245, 0.1261], ["H", "2i", 0.3648, 0.4134, 0.0719], ["H", "2i", 0.4265, 0.9771, 0.1928], ["H", "2i", 0.4464, 0.2484, 0.1922], ["H", "2i", 0.4661, 0.5651, 0.1146], ["C", "2i", 0.032, 0.9157, 0.6386], ["C", "2i", 0.0521, 0.0586, 0.2512], ["C", "2i", 0.068, 0.1844, 0.867], ["C", "2i", 0.1231, 0.9102, 0.2114], ["C", "2i", 0.2004, 0.6049, 0.854], ["C", "2i", 0.2201, 0.8581, 0.3189], ["C", "2i", 0.2776, 0.4536, 0.679], ["C", "2i", 0.3081, 0.9154, 0.1453], ["C", "2i", 0.3789, 0.5668, 0.7876], ["C", "2i", 0.4228, 0.4846, 0.1384], ["C", "2i", 0.4438, 0.6955, 0.7467], ["C", "2i", 0.4659, 0.3382, 0.3614], ["O", "2i", 0.0208, 0.1989, 0.432], ["O", "2i", 0.1306, 0.4894, 0.6046], ["O", "2i", 0.146, 0.7438, 0.3316], ["O", "2i", 0.1571, 0.0075, 0.6261], ["O", "2i", 0.345, 0.4392, 0.3769], ["O", "2i", 0.3524, 0.3368, 0.6682], ["O", "2i", 0.3704, 0.9331, 0.3945], ["O", "2i", 0.4769, 0.7366, 0.5666]]}}, "values": {"formation_energy_eV_per_atom": -0.795, "energy_above_hull_meV_per_atom": 77, "cohesive_energy_eV_per_atom": 4.77, "band_gap_eV": 5.44, "gap_is_direct": true, "least_direct_gap_eV": 5.44, "density_g_per_cm3": 1.51, "volume_Å3_per_atom": 8.67, "magnetic_order": "none", "covalent_groups_of_non_metals_per_formula_unit": {"C6H8O4": 1}, "dimensions_of_bonding": 2, "is_polar": false, "nearest_neighbours_Å": {"H–C": 1.09, "C–O": 1.26, "C–C": 1.52, "Li–O": 1.9}, "neighbours": {"Li1 and Li4": "4 O at 1.90 to 1.98 Å [LiO₄, with angles of 91 to 120°]", "Li2 and Li3": "4 O at 1.92 to 2.03 Å [LiO₄ tetrahedron, angles 101 to 119°]", "H1, H2, H3, H4, H5, H6, H7, H8, H9, H10, H11, H12, H13, H14, H15 and H16": "1 C at 1.09 to 1.10 Å", "C1, C6, C7 and C12": "2 O at 1.26 to 1.27 Å (123° apart) and 1 C at 1.52 to 1.53 Å", "C2 and C11": "2 H at 1.09 to 1.10 Å (107° apart) and 2 C at 1.52 to 1.55 Å (C–C–C 114 to 115°)", "C3, C5, C8 and C10": "3 H at 1.09 to 1.10 Å and 1 C at 1.52 to 1.53 Å", "C4 and C9": "4 C at 1.52 to 1.55 Å", "O1, O2, O3, O4, O5, O6, O7 and O8": "1 C at 1.26 to 1.27 Å and 2 Li at 1.90 to 2.03 Å"}, "shortest_distances_of_other_pairs_Å": {"Li–Li": 2.69}, "lowest_mixture_of_other_formulas": [{"formula": "CH4", "space_group": "I-43m", "share_of_atoms": 0.375, "formation_energy_eV_per_atom": -0.258, "structure_is_from": "the Materials Project"}, {"formula": "Li2CO3", "space_group": "C2/c", "share_of_atoms": 0.3, "formation_energy_eV_per_atom": -2.05, "structure_is_from": "the Materials Project"}, {"formula": "C", "share_of_atoms": 0.175}, {"formula": "H2O", "space_group": "R-3", "share_of_atoms": 0.15, "formation_energy_eV_per_atom": -1.067, "structure_is_from": "the Materials Project"}], "energy_above_that_mixture_meV_per_atom": 77}, "measured": ["Measured at 120 K: a = 6.251 Å, b = 9.896 Å, c = 12.225 Å, α = 101.86°, β = 102.73° and γ = 90.01° (Saines et al., Dalton Transactions, 2012; COD 7019581). The relaxed volume is 3.8% smaller. In the measured cell, the relaxed fractional coordinates put every atom but H within 0.17 Å of its measured place, and every H within 0.30 Å. A measured place of H is often rough, above all where it was found with X-rays, which hardly see H and put it too near the atom that it is bonded to.", "Measured: volume 9.01 Å³/atom (120 K, diffraction)."], "notes_on_the_results": {"notes": ["DFT reaches this structure both by itself and after a learned potential has taken the relaxation's first steps. No distortion of lower symmetry was looked for, except any that an order of spins or orbitals brings, so the crystal may be unstable against one.", "Through their 4 O, Li1 and Li4 each share an edge with 1 Li, and corners with 2 Li (Li–O–Li 99 to 110°). Through their 4 O, Li2 and Li3 each share corners with 4 Li (Li–O–Li 99 to 123°). That count leaves out C.", "The strongest bonds, judged by their lengths, form layers, and the shortest contact between those is H–H at 2.24 Å. Between atoms other than H it is C–C at 3.58 Å.", "The relaxed crystal is itself among the listed phases, and the Materials Project or the COD lists a sample in its space group.", "No moments survive from a start with parallel spins.", "The band gap is direct, at the zone-boundary point k = (0, 0, 0.5). Here k is in the reciprocal axes of the conventional cell."]}, "run_times": {"relaxation_and_ground_state": ["The learned potential PET-MAD, first guess at the structure, which DFT may not use (80 atoms): 33 s on 4 vCPUs (Intel Xeon).", "r²SCAN+rVV10 single point, 2 runs (80 atoms, 16 k-points, spin-polarised): 21 to 22 s each on 16 vCPUs (AMD EPYC).", "r²SCAN+rVV10 relaxation, 3 runs (80 atoms): from 23 s (12 k-points, 8 steps) to 36 s (60 k-points, 2 steps) on 16 vCPUs (AMD EPYC), summing to 95 s.", "r²SCAN+rVV10 single point with band energies, 3 runs (80 atoms, 16 k-points): from 15 s (bands at 15 k-points) to 40 s (bands at 86 k-points) on 16 vCPUs (AMD EPYC), summing to 83 s.", "Together these used 61 vCPU-minutes."]}}